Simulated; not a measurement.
{"formula": "Ca2YSbO6", "space_group": "R-3", "property": "phonon spectrum", "method": {"name": "harmonic phonons by finite displacements in r²SCAN", "program": "The DFT code for the forces and phonopy 4.13 for the interpolation, with our own scripts for the force constants and sums", "known_error": "In our tests of r²SCAN on insulators without moments, the highest optical frequency at Γ, without any longitudinal shift, was typically 1.3% from the measured one (91 crystals) and the entropy at 298 K 1.2% (62), with nine in ten within about 6 and 4%, but one soft polar mode was 30% too low."}, "notes": ["The force constants are from frozen waves at 4 distinct wavevectors, on a superlattice that is at least 11 Å across.", "The LO–TO splitting is from Born charges and ε∞ found by perturbation theory with r²SCAN.", "The sums over the modes are given whether or not the crystal survives to each temperature, and leave out anharmonicity and thermal expansion.", "An instability between the calculated wavevectors could be missed, as could a weak one to a uniform strain.", "The Debye temperature is that of a Debye spectrum with the same mean frequency, and can lie far from the usual one, which rests on the sound waves.", "The dispersion's lines are in the reciprocal axes of the conventional cell, and run from Γ up to the wave that doubles the primitive cell. A point with * is interpolated, which is least sure for the lowest branches, and can make a real mode imaginary. At ζ = 0 the longitudinal modes have their shift for that direction.", "Wavevectors q are in the reciprocal axes of the conventional cell.", "The values leave out spin–orbit coupling.", "The remaining notes are on the crystal's structure and ground state.", "The gap in r²SCAN is typically 20 to 30% too narrow, by our tests."], "structure": {"cell": {"a": 5.765, "c": 13.951}, "sites": [["Ca", "6c", 0, 0, 0.2703], ["Y", "3a", 0, 0, 0], ["Sb", "3b", 0, 0, 0.5], ["O", "18f", 0.0331, 0.416, 0.2506]], "relaxed_in": "r²SCAN", "starting_structure": "a calculated one, made by putting other elements into a structure from the Materials Project or the Crystallography Open Database and relaxing it with the learned potential PET-OMat"}, "values": {"has_imaginary_modes": false, "highest_frequency_cm-1": 739, "optical_frequencies_at_gamma_cm-1": [132, 142, 142, 142, 182, 182, 211, 234, 234, 265, 265, 274, 274, 326, 333, 366, 381, 381, 393, 437, 437, 564, 564, 607, 616, 616, 737], "frequencies_at_zone_boundary_cm-1": {"q = (0, 1/2, 1)": [84, 104, 113, 121, 149, 156, 157, 175, 199, 201, 204, 212, 226, 254, 298, 314, 320, 354, 358, 390, 414, 423, 459, 483, 571, 592, 616, 617, 695, 728], "q = (1/2, 0, 1/2)": [85, 91, 114, 122, 127, 154, 164, 167, 177, 190, 217, 223, 261, 285, 286, 300, 313, 349, 360, 374, 394, 422, 472, 490, 533, 566, 620, 627, 729, 732], "q = (0, 0, 3/2)": [88, 88, 111, 132, 138, 138, 198, 198, 214, 215, 247, 247, 266, 266, 282, 282, 288, 367, 409, 409, 411, 411, 423, 433, 558, 558, 617, 617, 723, 739]}, "dispersion_cm-1": {"(ζ, 0, 0)": {"ζ = 0": [0, 0, 0, 132, 142, 142, 142, 182, 204, 211, 234, 255, 265, 265, 274, 282, 326, 333, 366, 381, 393, 437, 437, 497, 564, 564, 607, 616, 730, 737], "ζ = 3/4*": [96, 100, 110, 124, 137, 146, 172, 175, 185, 205, 228, 232, 261, 274, 288, 299, 314, 356, 367, 386, 396, 423, 457, 470, 560, 571, 606, 624, 724, 729], "ζ = 3/2": [84, 104, 113, 121, 149, 156, 157, 175, 199, 201, 204, 212, 226, 254, 298, 314, 320, 354, 358, 390, 414, 423, 459, 483, 571, 592, 616, 617, 695, 728]}, "(ζ, ζ, 0)": {"ζ = 0": [0, 0, 0, 132, 142, 142, 142, 182, 204, 211, 234, 255, 265, 265, 274, 282, 326, 333, 366, 381, 393, 437, 437, 497, 564, 564, 607, 616, 730, 737], "ζ = 1/3*": [86, 104, 114, 125, 130, 143, 153, 168, 176, 200, 208, 243, 246, 266, 302, 303, 315, 349, 356, 378, 400, 425, 475, 481, 548, 593, 607, 623, 714, 729], "ζ = 1/2": [84, 104, 113, 121, 149, 156, 157, 175, 199, 201, 204, 212, 226, 254, 298, 314, 320, 354, 358, 390, 414, 423, 459, 483, 571, 592, 616, 617, 695, 728]}, "(0, 0, ζ)": {"ζ = 0": [0, 0, 0, 142, 142, 142, 179, 182, 182, 234, 234, 265, 265, 274, 274, 274, 326, 354, 381, 381, 393, 427, 437, 437, 564, 564, 616, 616, 724, 737], "ζ = 3/4*": [59, 59, 103, 131, 135, 135, 172, 195, 195, 243, 243, 259, 259, 259, 282, 282, 301, 365, 387, 387, 411, 429, 432, 432, 561, 561, 617, 617, 723, 738], "ζ = 3/2": [88, 88, 111, 132, 138, 138, 198, 198, 214, 215, 247, 247, 266, 266, 282, 282, 288, 367, 409, 409, 411, 411, 423, 433, 558, 558, 617, 617, 723, 739]}}, "density_of_states": {"bin_width_cm-1": 40, "percent_of_modes": [0, 2, 8, 12, 10, 8, 7, 9, 4, 8, 5, 4, 2, 2, 5, 7, 0, 2, 5]}, "mean_frequency_cm-1": 332, "mean_frequency_by_element_cm-1": {"Ca": 202, "Y": 205, "Sb": 248, "O": 411}, "debye_temperature_of_the_mean_frequency_K": 638, "widest_gap_cm-1": 68, "branch_groups": [{"branches": 24, "range_cm-1": [0, 497], "kinetic_energy_percent": {"O": 51, "Ca": 25, "Y": 12, "Sb": 12}}, {"branches": 4, "range_cm-1": [533, 627], "kinetic_energy_percent": {"O": 96}}, {"branches": 2, "range_cm-1": [695, 739], "kinetic_energy_percent": {"O": 95}}], "zero_point_energy_meV_per_atom": 61.8, "vibrational_free_energy_meV_per_atom": {"50 K": 62, "100 K": 60, "200 K": 51, "298 K": 33, "600 K": -57, "1000 K": -233}, "vibrational_entropy_J_per_K_mol_atoms": {"50 K": 1.1, "100 K": 4.9, "200 K": 13.4, "298 K": 20.6, "600 K": 35.8, "1000 K": 48.0}, "isochoric_heat_capacity_J_per_K_mol_atoms": {"50 K": 2.9, "100 K": 8.5, "200 K": 16.0, "298 K": 19.7, "600 K": 23.3, "1000 K": 24.3}, "isochoric_specific_heat_at_298_K_J_per_g_K": 0.509, "mean_on_site_force_constant_N_per_m": {"Ca": 118, "Y": 267, "Sb": 601, "O": 192}, "rms_displacement_along_one_axis_at_298_K_Å": {"Ca": 0.092, "Y": 0.063, "Sb": 0.054, "O": 0.091}, "rms_displacement_along_one_axis_at_0_K_Å": {"Ca": 0.051, "Y": 0.034, "Sb": 0.028, "O": 0.059}, "rms_displacement_by_axis_at_298_K_Å": {"Ca": {"c": 0.112, "perpendicular to c": 0.081}, "Y": {"c": 0.066, "perpendicular to c": 0.062}, "Sb": {"c": 0.056, "perpendicular to c": 0.053}, "O": {"c": 0.099, "perpendicular to c": 0.086}}}, "ground_state": {"method": "r²SCAN", "program": "dft", "energy_above_hull_meV_per_atom": 26, "magnetic_order": "none"}, "notes_on_the_results": {"notes": ["The optical frequencies at Γ are without the shift of the longitudinal modes, which takes none above the highest.", "The zone's boundary is listed only where a wave doubles the cell. The softest mode there has 47% of its kinetic energy on Ca, 24% on Sb and 22% on O.", "The remaining notes are on the crystal's structure and ground state.", "The crystal lies 26 meV per atom above another structure of this formula, one from our own calculations in space group P2_1/c."]}, "run_times": {"this_property": ["r²SCAN single point, 51 runs: from 6 s (10 atoms, 4×4×4 k-mesh) to 22 s (20 atoms, 32 k-points) on 4 vCPUs (AMD EPYC), summing to 13 min.", "r²SCAN DFPT permittivity and Born charges with their ground state (10 atoms, 4×4×4 k-mesh, further k-points of its own for the field's response): 9 s on 4 vCPUs (AMD EPYC 9R45).", "phonopy, phonon spectrum and thermal properties from given force constants (10 atoms): 2 s on 4 vCPUs (AMD EPYC).", "phonopy, phonon density of states from given force constants (10 atoms): 2 s on 4 vCPUs (AMD EPYC).", "phonopy, phonon dispersion from given force constants (10 atoms): 1 s on 4 vCPUs (AMD EPYC).", "Together these used 55 vCPU-minutes."]}}